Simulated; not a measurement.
{"formula": "Na2FePdO4", "space_group": "P2/m", "property": "electric field gradients and quadrupole couplings", "method": {"name": "r²SCAN+U (U = 2.5 eV on Fe)", "program": "dft", "known_error": "In our tests on 74 crystals, none a known magnet or with a U, 83 quadrupole couplings lay typically 10% from the measured ones, but small ones can be far off, and in four salts with nearly degenerate d orbitals Fe's Mössbauer splittings were mostly 1.6 to 3 times too large."}, "notes": ["The gradients are for atoms at rest. Vzz is the tensor's principal value of largest size. A coupling is the size of eQVzz/h, for the isotope's tabulated quadrupole moment Q (Stone, IAEA, INDC(NDS)-0833, 2021). A site's number counts its element's sites in the structure's order.", "The gradients are those of the magnetic state, whose order, uneven filling of the orbitals or slight distortion can give a site a gradient or an asymmetry that the structure's symmetry forbids. Where it makes a site's atoms differ, the largest is given. An NQR line leaves out the hyperfine field of that order, which would split it.", "The remaining notes are on the crystal's structure and ground state.", "r²SCAN+U can choose the wrong magnetic order, or give one to a crystal that really has none."], "caution": "Some of these results are doubtful; see the notes after them.", "values": {"sites": {"Na1": {"Vzz_1e21_V_per_m2": -0.77, "asymmetry": 0.78, "Vzz_axis": "at 47° to its shortest bond (to O)", "isotope": "23Na", "quadrupole_coupling_size_MHz": 1.93, "highest_NQR_line_MHz": 1.06}, "Na2": {"Vzz_1e21_V_per_m2": -0.82, "asymmetry": 0.29, "Vzz_axis": "at 38° to its shortest bond (to O)", "isotope": "23Na", "quadrupole_coupling_size_MHz": 2.07, "highest_NQR_line_MHz": 1.05}, "Fe": {"Vzz_1e21_V_per_m2": -6.0, "asymmetry": 0.54}, "Pd": {"Vzz_1e21_V_per_m2": null}, "O1": {"Vzz_1e21_V_per_m2": 7.97, "asymmetry": 0.29, "isotope": "17O", "quadrupole_coupling_size_MHz": 4.93, "highest_NQR_line_MHz": 1.46}, "O2": {"Vzz_1e21_V_per_m2": -5.25, "asymmetry": 0.08, "isotope": "17O", "quadrupole_coupling_size_MHz": 3.25, "highest_NQR_line_MHz": 0.974}}}, "structure": {"cell": {"a": 5.283, "b": 3.141, "c": 5.536, "beta": 107.13}, "sites": [["Na", "1a", 0, 0, 0], ["Na", "1e", 0.5, 0.5, 0], ["Fe", "1f", 0, 0.5, 0.5], ["Pd", "1g", 0.5, 0, 0.5], ["O", "2m", 0.2349, 0, 0.7013], ["O", "2n", 0.2459, 0.5, 0.2883]], "relaxed_in": "r²SCAN+U (U = 2.5 eV on Fe)", "starting_structure": "a calculated one from the Alexandria database"}, "ground_state": {"method": "r²SCAN+U", "program": "dft", "energy_above_hull_meV_per_atom": 66, "magnetic_order": "antiferromagnetic", "kind_of_order_is_decided_in_this_method": false}, "notes_on_the_results": {"notes": ["In 10²¹ V/m², Vzz comes out as +11.3 (asymmetry 0.01) at Pd. That isn't given as a value, since it's what is left of large parts that cancel, on which our codes have disagreed.", "At Fe, O1 and O2, a coarser mesh of k-points may change the gradient by up to a quarter, or by 0.04 × 10²¹ V/m² where it is small.", "The remaining notes are on the crystal's structure and ground state.", "The magnetic order is undecided, since the lowest states are too close to rank with confidence.", "The electrons with a U may settle in several states, and this is the lowest that a search found in this cell.", "The crystal comes out as a metal with its U, which suits insulators: a U favours moments, and an order of charges or orbitals that would open a gap can be missed."]}, "run_times": {"this_property": ["r²SCAN+U single point with electric field gradients, 2 runs (16 atoms, spin-polarised): 71 s (520 k-points) and 2.8 min (1,080 k-points) on 16 vCPUs (Intel Xeon)."]}}